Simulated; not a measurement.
{"formula": "HgInAsSe", "space_group": "R3m", "property": "point defect", "of": {"defect": "C on As's site"}, "method": {"name": "r²SCAN+rVV10 supercell at one k-point, searched from several starting structures in PBEsol, corrected for its size, and set against HSE06's band edges", "program": "VASP 6.6.1, with our DFT code for the band edges and the permittivity, and pydefect 0.10.1 for the correction", "known_error": "Twenty-four acceptors' levels were 0.26 eV from measured ones on average, and mostly too deep; formation energies were 0.5 eV off for Schottky and Frenkel pairs, nearly all in halides, and a like calculation of neutral oxygen vacancies was 0.8 eV off; those tests had no host whose gap r²SCAN closes."}, "notes": ["Charges from +1 to −1 were calculated, in a supercell of 48 atoms whose images lie 11.4 Å apart. There, at one mean-value k-point, away from Γ, VASP relaxed ten defect structures with PBEsol, and then, with r²SCAN+rVV10, the best at each charge that the defect held. A relaxation stops, often at its first step in the second functional, once it is predicted to gain under 4 meV more in the first or 8 meV in the second, and that gain is counted. One that runs out of steps may have up to 50 meV left. The size correction (after Kumagai and Oba) uses a static permittivity of 16.0 to 18.5 by axis, from our DFT code's perturbation theory with r²SCAN. That functional gives this crystal next to no gap, so the permittivity is a rough one, from a coarse k-mesh that avoids the points of high symmetry."], "caution": "Some of these results are doubtful; see the notes after them.", "structure": {"cell": {"a": 4.311, "c": 21.274}, "sites": [["Hg", "3a", 0, 0, 0], ["In", "3a", 0, 0, 0.4926], ["As", "3a", 0, 0, 0.1207], ["Se", "3a", 0, 0, 0.6159]], "relaxed_in": "r²SCAN+rVV10", "starting_structure": "a calculated one, made by putting other elements into a structure from the Materials Project or the Crystallography Open Database and relaxing it with the learned potential PET-OMat"}, "values": {"host_band_gap_eV": 0.2, "stable_charges": [0, -1], "transition_levels": [{"charges": "0/-1", "above_valence_band_eV": 0.02, "below_conduction_band_eV": 0.18, "kind": "shallow acceptor"}], "formation_energy_with_fermi_level_at_valence_band_top_eV": {"+1": 4.41, "0": 3.67, "-1": 3.69}, "formation_energy_with_fermi_level_in_mid_gap_eV": 3.59, "growth_for_these_energies": {"favours_the_defect": "most", "chemical_potentials_from_elements_at_0_K_eV": {"C": 0.0, "As": 0.0}, "in_equilibrium_with": ["the phases into which the crystal would decompose, in its place", "elemental As", "elemental C"]}}, "ground_state": {"method": "r²SCAN+rVV10", "program": "our DFT code", "energy_above_hull_meV_per_atom": 24, "magnetic_order": "none"}, "notes_on_the_results": {"notes": ["Aligned by the mean electrostatic potential, HSE06's valence-band top lies 0.18 eV below r²SCAN+rVV10's, and its conduction-band bottom 0.03 eV above r²SCAN+rVV10's, whose gap is 0.00 eV with the supercell's settings. Since its bands meet or nearly do, r²SCAN+rVV10's edges needn't be the same states as HSE06's, so whatever rests on them is rough. Spin–orbit coupling is left out, and may narrow that gap by up to a few tenths of an eV. Unless it is said below, a deep level stays put while those edges move, so its depth changes by that edge's shift.", "The level (0/−1) is shallow: no deeper state of its hole was found by a search that began in PBEsol, and a hydrogen-like model with a calculated band mass of 0.55 free-electron masses binds it by roughly 0.024 eV. No positive state was found to be stable in the gap (though the crossing (+1/−1) lies only 0.36 eV inside the valence band).", "At a charge of −1, it has 1 Hg at 2.17 Å and 3 In at 2.22 Å, where As had 1 Hg at 2.57 Å and 3 In at 2.62 Å.", "At a charge of +1 it or the atoms near it can rearrange, but the best such structure that was found misses being stable by 0.74 eV where it comes nearest: it has 1 Hg at 2.17 Å and 3 In at 2.19 Å, where As had 1 Hg at 2.57 Å and 3 In at 2.62 Å, and 2 Se atoms have moved 0.9 to 1.0 Å off their sites, and two Se have formed a bond of 2.40 Å.", "These energies put the crystal 24 meV per atom above its competing phases of other formulas, which is within the functional's error, so it is taken as level with them, which narrows the chemical potentials' range or fixes them.", "With so narrow a gap in r²SCAN the bands are far from parabolic, so the band mass is rough, and so is a shallow level's depth. Only the nearest neighbours are listed, so longer bonds may be left out.", "The remaining notes are on the crystal's structure and ground state.", "The ground state's bands, in r²SCAN+rVV10, touch or overlap only slightly, and that functional can close a real gap."]}, "run_times": {"this_property": ["Our DFT code, r²SCAN single point, 2 runs (4 atoms): 4 s (108 k-points) and 31 s (2,048 k-points) on 4 vCPUs (AMD EPYC).", "Our DFT code, r²SCAN single point with band energies, 2 runs (4 atoms, 500 k-points): 13 s (bands at 3 k-points) and 22 s (bands at 213 k-points) on 4 vCPUs (AMD EPYC).", "Our DFT code, r²SCAN single point with band energies (4 atoms, 500 k-points, bands at 663 k-points): 14 s on 16 vCPUs (AMD EPYC).", "Our DFT code, HSE06 single point (4 atoms, 196 k-points): 37 s on 16 vCPUs (AMD EPYC).", "Our DFT code, HSE06 single point with band energies, 2 runs (4 atoms, 196 k-points, bands at 3 k-points): 47 to 57 s each on 16 vCPUs (AMD EPYC).", "Our DFT code, r²SCAN single point with band energies (4 atoms, 196 k-points, bands at 4 k-points): 4 s on 4 vCPUs (AMD EPYC).", "Our DFT code, r²SCAN DFPT permittivity and Born charges with their ground state (4 atoms, 64 k-points): 82 s on 4 vCPUs (AMD EPYC).", "Our DFT code, r²SCAN DFPT Γ-point phonons with their ground state (4 atoms, 64 k-points): 3.2 min on 4 vCPUs (AMD EPYC).", "pydefect, finite-size charge corrections, 9 runs: 2 to 3 s each on 4 vCPUs (AMD EPYC), summing to 19 s.", "Its runs, timed or not, include those on the perfect crystal, and any on an element, but not those behind its hull of competing phases."]}}